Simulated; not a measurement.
{"formula": "La2Mg4FeRh", "space_group": "Amm2", "property": "plasma frequency and Fermi velocity", "method": {"name": "r²SCAN", "program": "The DFT code and BoltzTraP2 26.3.1", "known_error": "In our tests on 28 metals, its plasma frequencies missed the measured ones by 13% in the median and were mostly too high, most of all in the magnets Fe and FeSn, at 1.7 and 2.6 times the measured."}, "notes": ["BoltzTraP2 interpolated the bands from 258 irreducible k-points. The sums over the Fermi surface are at 300 K, without spin–orbit coupling. The plasma frequency is Drude's, unscreened. All electrons are taken to have one mean free path λ, which isn't calculated. Correlations that make electrons heavier are left out.", "These are the figures of the magnetic order that is given, and can change much with that order.", "The remaining notes are on the crystal's structure and ground state.", "r²SCAN puts the magnetic metals Cr, Fe and Co too low in energy beside many of their compounds, so one that has been made can seem unstable, most of all where that element is among its competing phases.", "r²SCAN can give a metal moments that are too large, or that the real one lacks, and can choose the wrong order."], "structure": {"cell": {"a": 8.333, "b": 4.391, "c": 10.234}, "sites": [["La", "2a", 0, 0, 0], ["La", "2b", 0.5, 0, 0.1078], ["Mg", "4c", 0.1988, 0, 0.7133], ["Mg", "4c", 0.3082, 0, 0.3968], ["Fe", "2a", 0, 0, 0.2739], ["Rh", "2b", 0.5, 0, 0.848]], "relaxed_in": "r²SCAN", "starting_structure": "a calculated one from the Open Quantum Materials Database"}, "values": {"plasma_frequency_eV": 2.07, "rms_fermi_velocity_1e5_m_per_s": 2.59, "resistivity_times_mean_free_path_1e-16_ohm_m2": 32.4, "lowest_plasma_frequency_eV": 1.26, "highest_plasma_frequency_eV": 2.9, "resistivity_times_mean_free_path_along_best_axis_1e-16_ohm_m2": 17.2, "resistivity_times_mean_free_path_along_worst_axis_1e-16_ohm_m2": 78.3}, "ground_state": {"method": "r²SCAN", "program": "dft", "energy_above_hull_meV_per_atom": 122, "magnetic_order": "antiferromagnetic"}, "notes_on_the_results": {"notes": ["The plasma frequency is 2.90 eV along b, 1.70 along c and 1.26 along a, with a root mean square of 2.07. On their own k-mesh, these sums have 0.57 states per eV and atom at the Fermi level.", "The resistivity times λ is 17.2 × 10⁻¹⁶ Ω m² along b, 46.1 along c and 78.3 along a, with a harmonic mean of 32.4."]}, "run_times": {"this_property": ["r²SCAN single point with band energies, 5 runs (16 atoms, 288 k-points, spin-polarised): from 68 s (bands at 54 k-points) to 6.2 min (bands at 320 k-points) on 16 vCPUs, summing to 17 min.", "BoltzTraP2, band interpolation and Boltzmann transport, 3 runs (16 atoms, 18 bands): from 5 s (54 irreducible k-points) to 6 s (258 irreducible k-points) on 4 vCPUs (AMD EPYC), summing to 16 s.", "Together these used 4.5 vCPU-hours."]}}